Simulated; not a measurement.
{"formula": "LaAcNpN4", "space_group": "I4mm", "property": "refractive index and optical absorption", "method": {"name": "r²SCAN by independent particles, moved to HSE06's gap, without excitons, local fields, phonons or spin–orbit coupling", "program": "dft", "known_error": "In our test on PbTe, whose gap spin–orbit coupling nearly closes, this method falsely made it a solar cell of 28% efficiency."}, "notes": ["In a magnet one shift for all transitions is crude, and those within an ion's own shell, which colour many such crystals, are missing. With Np, spin–orbit coupling could lower the edge by anything from almost nothing to about 1.2 eV, and no value from this spectrum is corrected for that. If p, d or f levels of Np form a band edge, spin–orbit coupling mixes them, which can brighten a weak or forbidden transition, though not one that parity forbids, and can shrink the spread between polarisations. r²SCAN misplaces the f levels of La and Np, so the transitions from or to them are unreliable.", "Spin–orbit coupling, which is left out, splits a partly filled f shell, and may change the gap and this spectrum markedly.", "The onsets share the error of HSE06's gap. We have no test on such magnets, and in our tests on four magnetic dioxides of actinides HSE06 missed the measured gap by 0.3 eV on average.", "The remaining notes are on the crystal's structure and ground state.", "A partly filled 5f shell has several states in r²SCAN, and a calculation can end in one that is up to 0.1 eV per atom above the lowest, with another gap and another ranking of the magnetic orders.", "The ground state's moments on neptunium are the spins alone, without the orbital moments that spin–orbit coupling brings. The real moments on neptunium, and their order, may be quite different, or they may vanish.", "r²SCAN puts the filled 5f levels of neptunium too high and the empty ones too low, so the real gap may be much wider than r²SCAN's.", "With spin–orbit coupling a gap in r²SCAN is usually too narrow, so it needn't be nearer the real one than the gap without.", "r²SCAN can choose the wrong magnetic order, or give one to a crystal that really has none."], "caution": "Some of these results are doubtful; see the notes after them.", "values": {"refractive_index_at_long_wavelengths": 2.94, "electronic_permittivity": 8.66, "refractive_index_at_589_nm": 3.34, "refractive_index_at_589_nm_by_polarisation": {"across c": 3.29, "along c": 3.44}, "birefringence_at_long_wavelengths": 0.105, "birefringence_at_589_nm": 0.15, "abbe_number": null, "onset_of_direct_absorption_at_1_per_μm_eV": 2.25, "onset_above_band_gap_eV": 0.22, "onset_of_direct_absorption_at_10_per_μm_eV": 2.62, "direct_absorption_at_589_nm_per_μm": 0.047, "efficiency_of_an_ideal_solar_cell_0.5_μm_thick_by_direct_absorption_percent": 15.8}, "structure": {"cell": {"a": 4.236, "c": 13.118}, "sites": [["La", "2a", 0, 0, 0], ["Ac", "2a", 0, 0, 0.2954], ["Np", "2a", 0, 0, 0.6463], ["N", "2a", 0, 0, 0.4834], ["N", "2a", 0, 0, 0.817], ["N", "4b", 0, 0.5, 0.1442]], "relaxed_in": "r²SCAN", "starting_structure": "a calculated one from the Alexandria database"}, "ground_state": {"method": "r²SCAN", "program": "dft", "energy_above_hull_meV_per_atom": 38, "magnetic_order": "antiferromagnetic"}, "notes_on_the_results": {"notes": ["Spin–orbit coupling takes much of r²SCAN's gap, so this spectrum, which lacks it, may be far from the real one.", "Every transition is moved up by 0.67 eV, which makes the least direct gap 2.03 eV, as in HSE06. That is also its band gap.", "The transition across r²SCAN's least direct gap is forbidden or nearly so: its Kane energy 2|p|²/m is under 0.01 eV. The first transition at that point whose mean Kane energy is 1 eV or more lies 0.61 eV higher.", "Some polarisation reaches 1 per μm at 2.23 eV, and at 2.33 eV all of them do, a spread of 0.10 eV. By axis, it is first reached at 2.32 eV across c and 2.23 eV along c.", "Up to 9 eV, the mean ε₂, smoothed by 0.1 eV, has peaks of 8.9 at 3.3 eV and 11 at 5.1 eV.", "Light of 589 nm lies above the direct gap, so the index there is the real part of a complex one, which we haven't tested and which can change fast with the wavelength. The mean index rises by 0.5454 from 656 to 486 nm, for an Abbe number of 4.3, which doesn't count, since the crystal absorbs at or near those wavelengths.", "Sunlight (AM1.5G) offers 14.0 mA/cm² above the band gap of 2.03 eV, of which a film 500 nm thick on a mirror, with no reflection at its front, absorbs 10.0. With only the radiative loss of a perfect absorber with that gap, a film's efficiency would be 15.8%."]}, "run_times": {"this_property": ["HSE06 single point with band energies, 2 runs (14 atoms, 36 k-points, bands at 5 k-points, spin-polarised): 5.7 to 6.8 min each on 32 vCPUs (Intel Xeon).", "PBEsol+U single point, 2 runs (14 atoms, 3×3×3 k-mesh, spin-polarised): 17 to 27 s each on 4 vCPUs (Intel Xeon).", "PBEsol+U search for the lowest filling of the orbitals (14 atoms, 3×3×3 k-mesh, spin-polarised, light settings): 91 s on 4 vCPUs (Intel Xeon).", "r²SCAN single point with independent-particle optics, 2 runs (14 atoms, 200 k-points, spin-polarised): 64 s (1 k-point for the optics, 92 empty bands) and 12 min (120 empty bands, k·p interpolation between the k-points) on 16 vCPUs (Intel Xeon).", "Together these used 10 vCPU-hours."]}}